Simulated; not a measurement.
{"formula": "Li2MnCl5", "space_group": "Cm", "property": "magnetic ground state among collinear orders", "method": {"name": "r²SCAN+U (U = 1.7 eV on Mn)", "program": "dft", "known_error": "On oxides and halides with a U in our tests, it told rightly whether a magnet has a net moment or is an antiferromagnet in 158 of 184, missed measured ordered moments by 0.3 μB on average, and gave an order to 10 of 11 that really have none. Its competing phases and elements may have used any of our builds. Put on one zero, their energies agreed within 0.13 meV per atom in nine of ten, but about one magnetic run in fifty ended in another state."}, "notes": ["The moments are spins alone, and a site's is that within a sphere whose radius is about 0.4 of its atom's shortest bond.", "A label such as Cl1 counts that element's sites, in the structure's order.", "In our tests on five chlorides and bromides, the gap in r²SCAN with a U was up to 1.5 eV too narrow."], "caution": "Some of these results are doubtful; see the notes after them.", "values": {"magnetic_order": "antiferromagnetic", "kind_of_order_is_decided_in_this_method": true, "net_moment_μB_per_formula_unit": 0.0, "site_moments_μB": {"Mn": [3.74, -3.74], "Cl1": [0.05, -0.05], "Cl2": [0.04, -0.04], "Cl3": [0.04, -0.04], "Cl4": [0.04, -0.04]}, "list_of_orders": [{"order": "the ground state's order (spins opposed in all of the Mn–Mn pairs at 5.77 Å, all at 6.37 Å and none at 6.40 Å)", "energy_meV_per_magnetic_atom": -9.0}, {"order": "spins opposed in all of the Mn–Mn pairs at 5.77 Å, half at 6.37 Å and half at 6.40 Å", "energy_meV_per_magnetic_atom": -8.9}, {"order": "spins opposed in all of the Mn–Mn pairs at 5.77 Å, none at 6.37 Å and all at 6.40 Å", "energy_meV_per_magnetic_atom": -8.7}, {"order": "parallel spins", "energy_meV_per_magnetic_atom": 0}]}, "structure": {"cell": {"a": 9.877, "b": 8.153, "c": 5.766, "beta": 126.32}, "sites": [["Li", "4b", 0, 0.211, 0], ["Mn", "2a", 0.2028, 0, 0.811], ["Cl", "2a", 0.1703, 0, 0.3502], ["Cl", "2a", 0.4914, 0, 0.1092], ["Cl", "2a", 0.9226, 0, 0.6204], ["Cl", "4b", 0.2083, 0.2776, 0.8702]], "relaxed_in": "r²SCAN+U (U = 1.7 eV on Mn)", "starting_structure": "a calculated one from the Alexandria database"}, "ground_state": {"method": "r²SCAN+U", "program": "dft", "energy_above_hull_meV_per_atom": 37}, "notes_on_the_results": {"notes": ["By their coarse meshes of k-points, the list's energies can be several meV off.", "Spins are opposed in all of the Mn–Mn pairs at 5.77 Å and in all at 6.37 Å. The spins form alternating (001) layers, 4.6 Å apart.", "This is the lowest state found from six collinear starts. The list's distances and energies, per Mn, are from rougher runs with fewer k-points, on the structure relaxed from parallel spins. With the full k-points, and relaxed only where that promised a gain, this state lies 8.9 meV per Mn below parallel spins. Relaxing this order promised next to no gain, so its structure is the one to which the parallel start relaxed. The list leaves out further states, from +0.3 up.", "The electrons with a U may settle in several states, and this is the lowest that a search found in this cell."]}}